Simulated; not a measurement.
{"formula": "Au6Zn12Sn", "space_group": "R-3m", "property": "orbital make-up of the electronic states", "method": {"name": "r²SCAN, with Löwdin's projections of the states", "program": "our DFT code", "known_error": "In our tests on 61 crystals, our DFT code and VASP agreed within 0.05 eV on a centre and 1 point on a share nine times in ten, but another choice of orbitals often changes a share by 10 to 60% of itself, and typically moves a centre by 0.1 eV, or by 0.3 for an early metal's d and 0.7 for a metal's p."}, "notes": ["Our DFT code projects the states on free atoms' orbitals, made orthogonal by Löwdin's method, and our own script averages over energy, so counts and shares are approximate.", "A shell's centre is the mean energy of the middle 80% of its filled states, over all its element's atoms, and its marks are the means around their 10% and 90% points. Its count includes its share of the bonds, so a formally empty shell has one too.", "In our tests against measurement (in arXiv:1505.05245 and arXiv:2007.11150), r²SCAN put the d states of Zn and Cd 1.6 to 3.2 eV too high.", "Energies are from the Fermi level, and states are counted down to −12 eV, or −17 for Zn 3d, Sn 5s and Sn 5p. A shell may have gaps between its marks, so its centre is a mean and needn't be a level. Weight in a distant band can pull a mark far out, and the centre too.", "Densities of states are of both spins, and are converged to about 5%, except beside narrow peaks and in dips. Those at the Fermi level are averaged over about 0.1 eV, so beside a steep edge they take in its tail.", "These states are calculated without spin–orbit coupling, which would split Au 5d and Sn 5p."], "caution": "Some of these results are doubtful; see the notes after them.", "values": {"filled_shells": {"Au 5d": {"electrons_per_atom": 9.8, "centre_eV": -5.12, "lower_mark_eV": -7.1, "upper_mark_eV": -3.9}, "Zn 3d": {"electrons_per_atom": 10.0, "centre_eV": -7.6, "lower_mark_eV": -8.1, "upper_mark_eV": -6.8}, "Sn 5s": {"electrons_per_atom": 1.9, "centre_eV": -7.26, "lower_mark_eV": -9.4, "upper_mark_eV": -3.4}, "Sn 5p": {"electrons_per_atom": 3.2, "centre_eV": -3.0, "lower_mark_eV": -7.1, "upper_mark_eV": -0.5}}, "states_at_the_fermi_level_per_eV_per_atom": 0.26, "mean_states_per_eV_per_atom_in_ranges_from_the_fermi_level": {"−1.5 to 0 eV": 0.31, "−0.3 to 0 eV": 0.29, "0 to 0.3 eV": 0.28, "0 to 1.5 eV": 0.31}, "shares_at_the_fermi_level_percent": {"Sn 5p": 14, "Au 5d": 5, "Zn 3d": 1, "the rest": 79}, "states_at_the_fermi_level_per_eV_per_atom_of_its_element": {"Au 5d": 0.042, "Zn 3d": 0.006, "Sn 5s": 0.013, "Sn 5p": 0.69}}, "structure": {"cell": {"a": 11.532, "c": 8.573}, "sites": [["Au", "18h", 0.1344, 0.8656, 0.0762], ["Zn", "18f", 0.3879, 0, 0], ["Zn", "18h", 0.0857, 0.9143, 0.7788], ["Sn", "3b", 0, 0, 0.5]], "relaxed_in": "r²SCAN", "starting_structure": "a calculated one from the Alexandria database"}, "ground_state": {"method": "r²SCAN", "program": "our DFT code", "energy_above_hull_meV_per_atom": 69, "magnetic_order": "none"}, "notes_on_the_results": {"notes": ["Within 1.5 eV of the Fermi level the density of states, per eV and atom and averaged over about 0.1 eV, is highest (0.39) at +1.40 eV. Within 1.5 eV of the Fermi level it is lowest (0.23) at +0.65 eV.", "The rest of the states lies in shells that aren't named, such as most elements' outer s, or in no orbital, as between the atoms. At the Fermi level it is so large that the named shells are a poor description. Most metals' empty p shells aren't projected on, so their neighbours' counts and shares take in part of that weight."]}, "run_times": {"this_property": ["Our DFT code, r²SCAN single point with density of states (19 atoms, 6×6×6 k-mesh, 10×10×10 k-mesh for the density of states): 88 s on 16 vCPUs (Intel Xeon)."]}}